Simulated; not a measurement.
{"formula": "Hf4BN3", "space_group": "Pm-3m", "property": "surface energy and work function", "of": {"face": "(1 0 0)", "terminations": ["Hf2N2, with Hf2BN at 2.30 Å beneath it as cut", "Hf2BN, with Hf2N2 at 2.30 Å beneath it as cut"]}, "method": {"name": "r²SCAN on a slab", "program": "dft", "known_error": "In our r²SCAN tests, work functions were 0.2 eV too low on average and up to 0.7 (37 faces of 16 crystals), and five elements' mean surface energies within 21% of measurement; compounds' are untested."}, "notes": ["The surface stress is rough: in our test on one face of a metal, it went from 0.8 to 1.9 N/m with the mesh and the thickness.", "The cut breaks 37.9 Hf–Hf (3.25 Å), 14.2 Hf–N (2.30 Å) and 4.7 Hf–B (2.30 Å) bonds per nm², for the two new faces together.", "The slab's two sides differ, so its energy and stress are their means, and any pair of numbers is in the order of the terminations.", "The slab is bare and stoichiometric. A learned potential (PET-OMat) chose its cut and starting positions, from which r²SCAN relaxed it, with its middle held. A reconstruction may have been missed, and no other thickness was tried.", "The values leave out spin–orbit coupling."], "structure": {"cell": {"a": 4.592}, "sites": [["Hf", "1a", 0, 0, 0], ["Hf", "3c", 0, 0.5, 0.5], ["B", "1b", 0.5, 0.5, 0.5], ["N", "3d", 0.5, 0, 0]], "relaxed_in": "r²SCAN", "starting_structure": "a calculated one, made by putting other elements into a structure from the Materials Project or the Crystallography Open Database and relaxing it with the learned potential PET-OMat", "slab": {"atoms": 24, "thickness_A": 13.8, "surface_cell": {"a": 4.59, "b": 4.59, "gamma": 90.0}}}, "values": {"mean_surface_energy_J_per_m2": 1.68, "work_function_eV": [2.27, 3.5], "mean_tensile_surface_stress_averaged_over_directions_N_per_m": 3.6, "outer_atoms_move_out_from_slab_middle_A": [{"Hf": {"least": -0.17, "greatest": -0.04}, "N": 0.04}, {"Hf": -0.09, "B": 0.15, "N": -0.11}]}, "ground_state": {"method": "r²SCAN", "program": "dft", "energy_above_hull_meV_per_atom": 0, "magnetic_order": "none"}, "run_times": {"this_property": ["The learned potential PET-OMat, first guess at the structure, which DFT may not use (8 atoms): 10 s on 4 vCPUs (AMD EPYC).", "The learned potential PET-OMat, screening and relaxations of candidate slabs, 3 runs (at most 112 atoms): from 24 s (1 face) to 41 s (7 faces) on 16 vCPUs, summing to 92 s.", "r²SCAN relaxation in a fixed cell (24 atoms, 64 k-points, cell with vacuum, 6 steps): 99 s on 4 vCPUs (Intel Xeon 6975P-C).", "r²SCAN relaxation in a fixed cell, 3 runs (cell with vacuum, 6 steps): from 59 s (32 atoms, 48 k-points) to 1.7 min (40 atoms, 32 k-points) on 16 vCPUs (AMD EPYC), summing to 4.2 min.", "r²SCAN single point, 4 runs: from 17 s (8 atoms, 2,160 k-points) to 2.9 min (24 atoms, 144 k-points, cell with vacuum) on 4 vCPUs (Intel Xeon), summing to 6.0 min.", "r²SCAN single point, 3 runs (cell with vacuum): from 60 s (32 atoms, 108 k-points) to 89 s (40 atoms, 72 k-points) on 16 vCPUs (AMD EPYC), summing to 3.9 min.", "Together these used 3.1 vCPU-hours.", "These runs were for 4 cuts of its faces together."]}}